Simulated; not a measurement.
{"material": "amorphous Al₀.₅Ga₀.₅O₁.₀₉N₀.₂₇ on 4H-SiC", "family": "amorphous insulators on GaN and silicon carbide", "design": {"channel": "4H-SiC", "host": "Al", "guest": "Ga", "share": 0.5, "nitrogen": 0.2}, "what": "one periodic stack of amorphous Al₀.₅Ga₀.₅O₁.₀₉N₀.₂₇ and 4H-SiC(0001), with two interfaces", "formula": "Al25Ga25C120H24N16O63Si120", "method": "Quenched from the melt with the learned potential PET-MAD, and partly relaxed in r²SCAN with the channel's inner planes held. The barriers use this stack's line-up, HSE06 edges for the channel, and dielectric-dependent PBE0 edges for the vibrating glass. The channel is two mirrored halves, whose backs are capped with hydrogen and face each other across a gap.", "check_against_measurements": {"summary": "Barriers for holes were compared with 18 photoemission values from three groups, mostly of simple oxides on GaN. A change of insulator within one group's values was 0.63 eV off, against 1.03 eV for predicting no change, but among the metal oxides alone it was hardly better than predicting no change. Barriers for electrons failed the same check (1.6 eV off, no better than no change), and oxynitrides, the interface's own dipole and the other properties are unchecked.", "properties": {"barrier for holes": {"bar": "missed, with an error in a change of 0.63 eV, where 0.5 was allowed and predicting no change gives 1.03", "least_change_taken_as_resolved": "0.65 eV"}}, "failed": {"barrier for electrons": "an error in a change of 1.63 eV, against a bar of 0.50 and 1.60 for predicting no change"}}, "known_limit": "Against 12 measured cases on GaN and SiC, ten of this method's conduction edges were within about 0.8 eV, as often high as low. MgO's was about 3 eV too low, and that of an oxide of Al and Ti 1.5 eV too high. So a change in the barrier for electrons between insulators was no better than predicting none.", "caveats": ["By our own rule, a cell is partly crystallised if its cations' strongest Bragg peak is over half a perfect crystal's. Glassy ones have 0.15 to 0.4 of it, and some lie between.", "The hybrid's gaps of these glasses can miss those of real films by about 2 eV either way. Silica's is 9.9 eV against a measured 8.9 (Afanas'ev and Stesmans, 2000), and MgO's barriers on GaN are 2.3 eV for holes and 0.1 for electrons, against a measured 1.2 and 2.8 (Supardan and colleagues, 2019)."], "against_photoemission": "This very pair wasn't compared. In the check's Al₂O₃ on 4H-SiC, the insulator's conduction edge over the channel's valence edge is 0.82 eV below one group's measured value, and the barrier for holes is 0.71 eV above one group's measured value. In the check's Al₂Hf₂O₇ on 4H-SiC, the insulator's conduction edge over the channel's valence edge is 0.24 eV below one group's measured value, and the barrier for holes is 1.01 eV above one group's measured value. Nitrogen moves the valence edge, and this design may miss by another amount.", "quench_ps": 13.8, "partly_crystallised": false, "strongest_bragg_peak_of_the_cations": 0.239, "barriers_ev": {"electrons": -0.124, "holes": 1.842}, "r2scan_gap_at_one_k_point_ev": 2.17, "largest_force_left_ev_angstrom": 0.034, "structure_from_learned_potential": {"lattice_angstrom": [[9.228, 5.328, 0.0], [-9.228, 5.328, 0.0], [0.0, 0.0, 44.778]], "sites_fractional": [["Si", 0.9977, 0.5073, 0.612], ["Si", 0.1673, 0.8383, 0.6107], ["Si", 0.0048, 0.0072, 0.6107], ["Si", 0.1617, 0.3404, 0.6127], ["Si", 0.3323, 0.6759, 0.6131], ["Si", 0.3349, 0.1724, 0.6111], ["Si", 0.4987, 0.5044, 0.6117], ["Si", 0.6693, 0.836, 0.6138], ["Si", 0.4994, 0.0025, 0.6122], ["Si", 0.6651, 0.3389, 0.61], ["Si", 0.8348, 0.6751, 0.6113], ["Si", 0.8305, 0.1724, 0.6125], ["C", 0.166, 0.6711, 0.5975], ["C", 0.3343, 0.0049, 0.5978], ["C", 0.169, 0.1756, 0.5983], ["C", 0.3307, 0.5063, 0.5994], ["C", 0.5018, 0.837, 0.5988], ["C", 0.4987, 0.3372, 0.5969], ["C", 0.6665, 0.6704, 0.5981], ["C", 0.8354, 0.0063, 0.5988], ["C", 0.6647, 0.1698, 0.5981], ["C", 0.8321, 0.5059, 0.5977], ["C", 0.0021, 0.8397, 0.5969], ["C", 0.9962, 0.338, 0.5981], ["Si", 0.1666, 0.6671, 0.5557], ["Si", 0.3337, 0.0007, 0.5556], ["Si", 0.167, 0.1686, 0.5558], ["Si", 0.3326, 0.5014, 0.5564], ["Si", 0.5003, 0.8335, 0.5563], ["Si", 0.4997, 0.3338, 0.5552], ["Si", 0.6666, 0.6674, 0.556], ["Si", 0.8334, 0.0011, 0.5562], ["Si", 0.6663, 0.1667, 0.5557], ["Si", 0.8333, 0.5012, 0.5556], ["Si", 0.0002, 0.8342, 0.5553], ["Si", 0.9992, 0.3339, 0.5559], ["C", 0.1667, 0.5, 0.5418], ["C", 0.3333, 0.8333, 0.5418], ["C", 0.1667, 1.0, 0.5418], ["C", 0.3333, 0.3333, 0.5418], ["C", 0.5, 0.6667, 0.5418], ["C", 0.5, 0.1667, 0.5418], ["C", 0.6667, 0.5, 0.5418], ["C", 0.8333, 0.8333, 0.5418], ["C", 0.6667, 1.0, 0.5418], ["C", 0.8333, 0.3333, 0.5418], ["C", 0.0, 0.6667, 0.5418], ["C", 0.0, 0.1667, 0.5418], ["Si", 0.1667, 0.5, 0.4995], ["Si", 0.3333, 0.8333, 0.4995], ["Si", 0.1667, 1.0, 0.4995], ["Si", 0.3333, 0.3333, 0.4995], ["Si", 0.5, 0.6667, 0.4995], ["Si", 0.5, 0.1667, 0.4995], ["Si", 0.6667, 0.5, 0.4995], ["Si", 0.8333, 0.8333, 0.4995], ["Si", 0.6667, 1.0, 0.4995], ["Si", 0.8333, 0.3333, 0.4995], ["Si", 0.0, 0.6667, 0.4995], ["Si", 0.0, 0.1667, 0.4995], ["C", 0.1667, 0.6667, 0.4855], ["C", 0.3333, 0.0, 0.4855], ["C", 0.1667, 0.1667, 0.4855], ["C", 0.3333, 0.5, 0.4855], ["C", 0.5, 0.8333, 0.4855], ["C", 0.5, 0.3333, 0.4855], ["C", 0.6667, 0.6667, 0.4855], ["C", 0.8333, 0.0, 0.4855], ["C", 0.6667, 0.1667, 0.4855], ["C", 0.8333, 0.5, 0.4855], ["C", 0.0, 0.8333, 0.4855], ["C", 0.0, 0.3333, 0.4855], ["Si", 0.1667, 0.6667, 0.4433], ["Si", 0.3333, 0.0, 0.4433], ["Si", 0.1667, 0.1667, 0.4433], ["Si", 0.3333, 0.5, 0.4433], ["Si", 0.5, 0.8333, 0.4433], ["Si", 0.5, 0.3333, 0.4433], ["Si", 0.6667, 0.6667, 0.4433], ["Si", 0.8333, 0.0, 0.4433], ["Si", 0.6667, 0.1667, 0.4433], ["Si", 0.8333, 0.5, 0.4433], ["Si", 0.0, 0.8333, 0.4433], ["Si", 0.0, 0.3333, 0.4433], ["C", 1.0, 0.5, 0.4294], ["C", 0.1667, 0.8333, 0.4294], ["C", 0.0, 0.0, 0.4294], ["C", 0.1667, 0.3333, 0.4294], ["C", 0.3333, 0.6667, 0.4294], ["C", 0.3333, 0.1667, 0.4294], ["C", 0.5, 0.5, 0.4294], ["C", 0.6667, 0.8333, 0.4294], ["C", 0.5, 1.0, 0.4294], ["C", 0.6667, 0.3333, 0.4294], ["C", 0.8333, 0.6667, 0.4294], ["C", 0.8333, 0.1667, 0.4294], ["Si", 1.0, 0.5, 0.3871], ["Si", 0.1667, 0.8333, 0.3871], ["Si", 0.0, 0.0, 0.3871], ["Si", 0.1667, 0.3333, 0.3871], ["Si", 0.3333, 0.6667, 0.3871], ["Si", 0.3333, 0.1667, 0.3871], ["Si", 0.5, 0.5, 0.3871], ["Si", 0.6667, 0.8333, 0.3871], ["Si", 0.5, 1.0, 0.3871], ["Si", 0.6667, 0.3333, 0.3871], ["Si", 0.8333, 0.6667, 0.3871], ["Si", 0.8333, 0.1667, 0.3871], ["C", 0.1667, 0.6667, 0.373], ["C", 0.3333, 0.0, 0.373], ["C", 0.1667, 0.1667, 0.373], ["C", 0.3333, 0.5, 0.373], ["C", 0.5, 0.8333, 0.373], ["C", 0.5, 0.3333, 0.373], ["C", 0.6667, 0.6667, 0.373], ["C", 0.8333, 0.0, 0.373], ["C", 0.6667, 0.1667, 0.373], ["C", 0.8333, 0.5, 0.373], ["C", 0.0, 0.8333, 0.373], ["C", 0.0, 0.3333, 0.373], ["H", 0.1667, 0.6667, 0.3491], ["H", 0.3333, 0.0, 0.3491], ["H", 0.1667, 0.1667, 0.3491], ["H", 0.3333, 0.5, 0.3491], ["H", 0.5, 0.8333, 0.3491], ["H", 0.5, 0.3333, 0.3491], ["H", 0.6667, 0.6667, 0.3491], ["H", 0.8333, 0.0, 0.3491], ["H", 0.6667, 0.1667, 0.3491], ["H", 0.8333, 0.5, 0.3491], ["H", 0.0, 0.8333, 0.3491], ["H", 0.0, 0.3333, 0.3491], ["Si", 0.9972, 0.4938, 0.9981], ["Si", 0.1588, 0.8319, 0.9983], ["Si", 0.9984, 0.0067, 0.0001], ["Si", 0.1708, 0.3343, 0.9989], ["Si", 0.335, 0.6704, 0.0], ["Si", 0.3308, 0.1637, 0.9994], ["Si", 0.5, 0.5025, 0.9995], ["Si", 0.6653, 0.8327, 0.0011], ["Si", 0.4995, 0.9996, 1.0], ["Si", 0.6626, 0.3334, 0.9999], ["Si", 0.8336, 0.6702, 0.9996], ["Si", 0.8274, 0.1617, 0.0021], ["C", 0.1636, 0.6653, 0.0122], ["C", 0.3303, 0.9975, 0.0132], ["C", 0.1673, 0.1682, 0.014], ["C", 0.3329, 0.5019, 0.0135], ["C", 0.4997, 0.8339, 0.0148], ["C", 0.4959, 0.3334, 0.0135], ["C", 0.6657, 0.6658, 0.0143], ["C", 0.8308, 0.9982, 0.0151], ["C", 0.664, 0.1678, 0.0148], ["C", 0.8336, 0.5011, 0.0129], ["C", 0.9978, 0.8375, 0.0139], ["C", 0.0004, 0.3303, 0.0134], ["Si", 0.1658, 0.6664, 0.0554], ["Si", 0.3326, 0.9994, 0.0557], ["Si", 0.1669, 0.167, 0.0562], ["Si", 0.3332, 0.5002, 0.056], ["Si", 0.4998, 0.8334, 0.0565], ["Si", 0.499, 0.3333, 0.0559], ["Si", 0.6665, 0.6662, 0.0563], ["Si", 0.8331, 0.9994, 0.0568], ["Si", 0.6659, 0.1669, 0.0565], ["Si", 0.8337, 0.5003, 0.0556], ["Si", 0.9998, 0.8343, 0.056], ["Si", 0.0006, 0.3332, 0.0559], ["C", 0.1667, 0.5, 0.0702], ["C", 0.3333, 0.8333, 0.0702], ["C", 0.1667, 1.0, 0.0702], ["C", 0.3333, 0.3333, 0.0702], ["C", 0.5, 0.6667, 0.0702], ["C", 0.5, 0.1667, 0.0702], ["C", 0.6667, 0.5, 0.0702], ["C", 0.8333, 0.8333, 0.0702], ["C", 0.6667, 1.0, 0.0702], ["C", 0.8333, 0.3333, 0.0702], ["C", 0.0, 0.6667, 0.0702], ["C", 0.0, 0.1667, 0.0702], ["Si", 0.1667, 0.5, 0.1125], ["Si", 0.3333, 0.8333, 0.1125], ["Si", 0.1667, 1.0, 0.1125], ["Si", 0.3333, 0.3333, 0.1125], ["Si", 0.5, 0.6667, 0.1125], ["Si", 0.5, 0.1667, 0.1125], ["Si", 0.6667, 0.5, 0.1125], ["Si", 0.8333, 0.8333, 0.1125], ["Si", 0.6667, 1.0, 0.1125], ["Si", 0.8333, 0.3333, 0.1125], ["Si", 0.0, 0.6667, 0.1125], ["Si", 0.0, 0.1667, 0.1125], ["C", 0.1667, 0.6667, 0.1265], ["C", 0.3333, 0.0, 0.1265], ["C", 0.1667, 0.1667, 0.1265], ["C", 0.3333, 0.5, 0.1265], ["C", 0.5, 0.8333, 0.1265], ["C", 0.5, 0.3333, 0.1265], ["C", 0.6667, 0.6667, 0.1265], ["C", 0.8333, 0.0, 0.1265], ["C", 0.6667, 0.1667, 0.1265], ["C", 0.8333, 0.5, 0.1265], ["C", 0.0, 0.8333, 0.1265], ["C", 0.0, 0.3333, 0.1265], ["Si", 0.1667, 0.6667, 0.1687], ["Si", 0.3333, 0.0, 0.1687], ["Si", 0.1667, 0.1667, 0.1687], ["Si", 0.3333, 0.5, 0.1687], ["Si", 0.5, 0.8333, 0.1687], ["Si", 0.5, 0.3333, 0.1687], ["Si", 0.6667, 0.6667, 0.1687], ["Si", 0.8333, 0.0, 0.1687], ["Si", 0.6667, 0.1667, 0.1687], ["Si", 0.8333, 0.5, 0.1687], ["Si", 0.0, 0.8333, 0.1687], ["Si", 0.0, 0.3333, 0.1687], ["C", 1.0, 0.5, 0.1826], ["C", 0.1667, 0.8333, 0.1826], ["C", 0.0, 0.0, 0.1826], ["C", 0.1667, 0.3333, 0.1826], ["C", 0.3333, 0.6667, 0.1826], ["C", 0.3333, 0.1667, 0.1826], ["C", 0.5, 0.5, 0.1826], ["C", 0.6667, 0.8333, 0.1826], ["C", 0.5, 1.0, 0.1826], ["C", 0.6667, 0.3333, 0.1826], ["C", 0.8333, 0.6667, 0.1826], ["C", 0.8333, 0.1667, 0.1826], ["Si", 1.0, 0.5, 0.2249], ["Si", 0.1667, 0.8333, 0.2249], ["Si", 0.0, 0.0, 0.2249], ["Si", 0.1667, 0.3333, 0.2249], ["Si", 0.3333, 0.6667, 0.2249], ["Si", 0.3333, 0.1667, 0.2249], ["Si", 0.5, 0.5, 0.2249], ["Si", 0.6667, 0.8333, 0.2249], ["Si", 0.5, 1.0, 0.2249], ["Si", 0.6667, 0.3333, 0.2249], ["Si", 0.8333, 0.6667, 0.2249], ["Si", 0.8333, 0.1667, 0.2249], ["C", 0.1667, 0.6667, 0.239], ["C", 0.3333, 0.0, 0.239], ["C", 0.1667, 0.1667, 0.239], ["C", 0.3333, 0.5, 0.239], ["C", 0.5, 0.8333, 0.239], ["C", 0.5, 0.3333, 0.239], ["C", 0.6667, 0.6667, 0.239], ["C", 0.8333, 0.0, 0.239], ["C", 0.6667, 0.1667, 0.239], ["C", 0.8333, 0.5, 0.239], ["C", 0.0, 0.8333, 0.239], ["C", 0.0, 0.3333, 0.239], ["H", 0.1667, 0.6667, 0.2629], ["H", 0.3333, 0.0, 0.2629], ["H", 0.1667, 0.1667, 0.2629], ["H", 0.3333, 0.5, 0.2629], ["H", 0.5, 0.8333, 0.2629], ["H", 0.5, 0.3333, 0.2629], ["H", 0.6667, 0.6667, 0.2629], ["H", 0.8333, 0.0, 0.2629], ["H", 0.6667, 0.1667, 0.2629], ["H", 0.8333, 0.5, 0.2629], ["H", 0.0, 0.8333, 0.2629], ["H", 0.0, 0.3333, 0.2629], ["Ga", 0.1872, 0.6849, 0.917], ["O", 0.7793, 0.3715, 0.8643], ["O", 0.0046, 0.7817, 0.7494], ["Al", 0.8309, 0.0087, 0.9363], ["O", 0.5056, 0.9137, 0.7002], ["O", 0.3168, 0.6895, 0.6502], ["N", 0.8847, 0.7523, 0.7999], ["O", 0.4929, 0.9901, 0.649], ["O", 0.362, 0.4604, 0.8006], ["Ga", 0.4826, 0.0948, 0.7132], ["O", 0.6271, 0.4413, 0.8136], ["O", 0.5999, 0.7077, 0.7999], ["Ga", 0.066, 0.4459, 0.829], ["Ga", 0.4045, 0.6652, 0.8015], ["Ga", 0.3086, 0.3603, 0.7113], ["Al", 0.1, 0.3276, 0.8969], ["O", 0.1447, 0.996, 0.9205], ["N", 0.8533, 0.0278, 0.6963], ["O", 0.9801, 0.0403, 0.765], ["Al", 0.6801, 0.6815, 0.9394], ["Al", 0.0343, 0.9152, 0.7797], ["Ga", 0.9402, 0.3819, 0.7378], ["Ga", 0.1564, 0.5218, 0.671], ["O", 0.2289, 0.272, 0.9066], ["O", 0.4575, 0.2103, 0.9102], ["O", 0.6514, 0.3272, 0.9643], ["Ga", 0.8184, 0.3651, 0.6733], ["O", 0.6923, 0.0749, 0.8627], ["O", 0.1748, 0.8449, 0.6476], ["O", 0.8321, 0.6873, 0.9632], ["N", 0.3509, 0.8618, 0.9162], ["N", 0.5207, 0.0633, 0.7537], ["N", 0.9918, 0.5184, 0.6503], ["Al", 0.4978, 0.8521, 0.9392], ["O", 0.8364, 0.6457, 0.8609], ["O", 0.139, 0.3467, 0.6495], ["N", 0.685, 0.8401, 0.6515], ["Ga", 0.2202, 0.0403, 0.8292], ["O", 0.0068, 0.3302, 0.863], ["Al", 0.8572, 0.0376, 0.7378], ["O", 0.7056, 0.8057, 0.8616], ["N", 0.9303, 0.1991, 0.9142], ["O", 0.026, 0.0153, 0.6476], ["O", 0.4998, 0.9892, 0.9641], ["O", 0.8426, 0.8472, 0.9226], ["O", 0.7804, 0.9988, 0.8112], ["O", 0.9713, 0.3535, 0.6973], ["Al", 0.3186, 0.8037, 0.8415], ["N", 0.4409, 0.9013, 0.8097], ["Ga", 0.7663, 0.8155, 0.8219], ["Al", 0.5015, 0.343, 0.6641], ["O", 0.0172, 0.8507, 0.691], ["Al", 0.8446, 0.6241, 0.7665], ["N", 0.2961, 0.9923, 0.6981], ["Ga", 0.3291, 0.016, 0.9285], ["N", 0.3579, 0.2139, 0.8426], ["O", 0.6856, 0.5959, 0.7452], ["O", 0.4492, 0.7974, 0.8661], ["Ga", 0.6699, 0.9805, 0.6735], ["O", 0.1966, 0.3357, 0.9616], ["O", 0.0506, 0.298, 0.8021], ["O", 0.2738, 0.5155, 0.702], ["Ga", 0.0034, 0.2015, 0.6786], ["Ga", 0.8405, 0.532, 0.8933], ["O", 0.5079, 0.5221, 0.9624], ["O", 0.0093, 0.6747, 0.9121], ["Al", 0.6831, 0.4478, 0.72], ["O", 0.0001, 0.0379, 0.9631], ["O", 0.9891, 0.4647, 0.9619], ["Ga", 0.9737, 0.704, 0.8315], ["Al", 0.4537, 0.3997, 0.8254], ["Ga", 0.8578, 0.87, 0.6716], ["Al", 0.8203, 0.2405, 0.8823], ["Al", 0.1457, 0.8345, 0.7214], ["O", 0.0418, 0.0198, 0.8191], ["N", 0.2216, 0.5265, 0.9058], ["O", 0.7087, 0.2267, 0.8081], ["O", 0.131, 0.8247, 0.9626], ["O", 0.4963, 0.3826, 0.7025], ["N", 0.4587, 0.4889, 0.8632], ["Ga", 0.2066, 0.3758, 0.7752], ["Al", 0.3569, 0.9431, 0.7775], ["O", 0.3428, 0.1783, 0.6487], ["O", 0.8188, 0.1794, 0.6501], ["O", 0.6681, 0.836, 0.9643], ["O", 0.8386, 0.187, 0.7507], ["O", 0.4934, 0.4851, 0.6475], ["Ga", 0.6321, 0.0383, 0.8228], ["Al", 0.171, 0.1582, 0.941], ["O", 0.7773, 0.3294, 0.9158], ["O", 0.8312, 0.5354, 0.6942], ["O", 0.6975, 0.875, 0.7455], ["O", 0.3529, 0.6789, 0.963], ["Al", 0.6273, 0.9017, 0.8802], ["N", 0.7985, 0.4303, 0.7526], ["Ga", 0.2609, 0.6318, 0.7339], ["O", 0.3152, 0.1529, 0.9625], ["Al", 0.9809, 0.675, 0.6718], ["O", 0.1697, 0.1913, 0.6916], ["O", 0.8568, 0.6999, 0.6475], ["O", 0.6607, 0.9616, 0.917], ["Al", 0.9624, 0.1092, 0.8017], ["O", 0.5221, 0.6817, 0.9183], ["O", 0.655, 0.3402, 0.6471], ["Al", 0.8844, 0.3002, 0.9423], ["Ga", 0.6487, 0.6185, 0.8777], ["Ga", 0.5282, 0.8872, 0.7422], ["O", 0.1199, 0.479, 0.7559], ["Ga", 0.6937, 0.2299, 0.767], ["Al", 0.9952, 0.8205, 0.9352], ["O", 0.2688, 0.2981, 0.7487], ["N", 0.2534, 0.6076, 0.8326], ["O", 0.9422, 0.5192, 0.8179], ["O", 0.1583, 0.6975, 0.6966], ["Al", 0.6069, 0.6938, 0.7603], ["Al", 0.6191, 0.3464, 0.9273], ["Al", 0.1812, 0.0409, 0.6745], ["Ga", 0.3544, 0.5906, 0.8707], ["Al", 0.7484, 0.3932, 0.8269], ["O", 0.17, 0.8423, 0.8419], ["Al", 0.33, 0.8588, 0.6719], ["Ga", 0.3513, 0.5282, 0.9388], ["N", 0.679, 0.532, 0.9124], ["Ga", 0.3776, 0.2847, 0.8814], ["O", 0.6516, 0.2619, 0.7021], ["O", 0.8153, 0.1454, 0.9657], ["O", 0.2253, 0.9884, 0.7873], ["O", 0.2655, 0.8099, 0.748], ["N", 0.4289, 0.6874, 0.7566]]}, "structure_after_r2scan": {"lattice_angstrom": [[9.228, 5.328, 0.0], [-9.228, 5.328, 0.0], [0.0, 0.0, 44.778]], "sites_fractional": [["Si", 0.999, 0.5028, 0.612], ["Si", 0.1686, 0.8362, 0.6103], ["Si", 0.006, 0.0039, 0.6108], ["Si", 0.1631, 0.3358, 0.6127], ["Si", 0.3335, 0.6716, 0.6129], ["Si", 0.336, 0.168, 0.611], ["Si", 0.4995, 0.5004, 0.6122], ["Si", 0.6711, 0.8322, 0.6139], ["Si", 0.4996, 0.9984, 0.6122], ["Si", 0.6665, 0.3353, 0.6102], ["Si", 0.8359, 0.6704, 0.6115], ["Si", 0.8308, 0.1682, 0.6125], ["C", 0.167, 0.6684, 0.5976], ["C", 0.3353, 0.0019, 0.5974], ["C", 0.1702, 0.1721, 0.5983], ["C", 0.3319, 0.5027, 0.5995], ["C", 0.5029, 0.8336, 0.5988], ["C", 0.5, 0.3342, 0.5971], ["C", 0.6673, 0.6664, 0.5983], ["C", 0.8364, 0.0033, 0.5989], ["C", 0.6653, 0.1666, 0.5982], ["C", 0.8333, 0.5022, 0.5977], ["C", 0.0021, 0.8362, 0.597], ["C", 0.9974, 0.3341, 0.5982], ["Si", 0.1667, 0.6667, 0.5557], ["Si", 0.334, 0.0003, 0.5555], ["Si", 0.1673, 0.168, 0.5558], ["Si", 0.3329, 0.5007, 0.5564], ["Si", 0.5005, 0.8329, 0.5563], ["Si", 0.4999, 0.3333, 0.5554], ["Si", 0.6666, 0.6666, 0.5561], ["Si", 0.8338, 0.0007, 0.5562], ["Si", 0.6663, 0.1661, 0.5558], ["Si", 0.8334, 0.5005, 0.5556], ["Si", 0.0002, 0.8336, 0.5553], ["Si", 0.9992, 0.3332, 0.556], ["C", 0.1667, 0.5, 0.5418], ["C", 0.3333, 0.8333, 0.5418], ["C", 0.1667, 1.0, 0.5418], ["C", 0.3333, 0.3333, 0.5418], ["C", 0.5, 0.6667, 0.5418], ["C", 0.5, 0.1667, 0.5418], ["C", 0.6667, 0.5, 0.5418], ["C", 0.8333, 0.8333, 0.5418], ["C", 0.6667, 1.0, 0.5418], ["C", 0.8333, 0.3333, 0.5418], ["C", 0.0, 0.6667, 0.5418], ["C", 0.0, 0.1667, 0.5418], ["Si", 0.1667, 0.5, 0.4995], ["Si", 0.3333, 0.8333, 0.4995], ["Si", 0.1667, 1.0, 0.4995], ["Si", 0.3333, 0.3333, 0.4995], ["Si", 0.5, 0.6667, 0.4995], ["Si", 0.5, 0.1667, 0.4995], ["Si", 0.6667, 0.5, 0.4995], ["Si", 0.8333, 0.8333, 0.4995], ["Si", 0.6667, 1.0, 0.4995], ["Si", 0.8333, 0.3333, 0.4995], ["Si", 0.0, 0.6667, 0.4995], ["Si", 0.0, 0.1667, 0.4995], ["C", 0.1667, 0.6667, 0.4855], ["C", 0.3333, 0.0, 0.4855], ["C", 0.1667, 0.1667, 0.4855], ["C", 0.3333, 0.5, 0.4855], ["C", 0.5, 0.8333, 0.4855], ["C", 0.5, 0.3333, 0.4855], ["C", 0.6667, 0.6667, 0.4855], ["C", 0.8333, 0.0, 0.4855], ["C", 0.6667, 0.1667, 0.4855], ["C", 0.8333, 0.5, 0.4855], ["C", 0.0, 0.8333, 0.4855], ["C", 0.0, 0.3333, 0.4855], ["Si", 0.1667, 0.6667, 0.4433], ["Si", 0.3333, 0.0, 0.4433], ["Si", 0.1667, 0.1667, 0.4433], ["Si", 0.3333, 0.5, 0.4433], ["Si", 0.5, 0.8333, 0.4433], ["Si", 0.5, 0.3333, 0.4433], ["Si", 0.6667, 0.6667, 0.4433], ["Si", 0.8333, 0.0, 0.4433], ["Si", 0.6667, 0.1667, 0.4433], ["Si", 0.8333, 0.5, 0.4433], ["Si", 0.0, 0.8333, 0.4433], ["Si", 0.0, 0.3333, 0.4433], ["C", 1.0, 0.5, 0.4294], ["C", 0.1667, 0.8333, 0.4294], ["C", 0.0, 0.0, 0.4294], ["C", 0.1667, 0.3333, 0.4294], ["C", 0.3333, 0.6667, 0.4294], ["C", 0.3333, 0.1667, 0.4294], ["C", 0.5, 0.5, 0.4294], ["C", 0.6667, 0.8333, 0.4294], ["C", 0.5, 1.0, 0.4294], ["C", 0.6667, 0.3333, 0.4294], ["C", 0.8333, 0.6667, 0.4294], ["C", 0.8333, 0.1667, 0.4294], ["Si", 1.0, 0.5, 0.3871], ["Si", 0.1667, 0.8333, 0.3871], ["Si", 0.0, 0.0, 0.3871], ["Si", 0.1667, 0.3333, 0.3871], ["Si", 0.3333, 0.6667, 0.3871], ["Si", 0.3333, 0.1667, 0.3871], ["Si", 0.5, 0.5, 0.3871], ["Si", 0.6667, 0.8333, 0.3871], ["Si", 0.5, 1.0, 0.3871], ["Si", 0.6667, 0.3333, 0.3871], ["Si", 0.8333, 0.6667, 0.3871], ["Si", 0.8333, 0.1667, 0.3871], ["C", 0.1667, 0.6667, 0.373], ["C", 0.3333, 0.0, 0.373], ["C", 0.1667, 0.1667, 0.373], ["C", 0.3333, 0.5, 0.373], ["C", 0.5, 0.8333, 0.373], ["C", 0.5, 0.3333, 0.373], ["C", 0.6667, 0.6667, 0.373], ["C", 0.8333, 0.0, 0.373], ["C", 0.6667, 0.1667, 0.373], ["C", 0.8333, 0.5, 0.373], ["C", 0.0, 0.8333, 0.373], ["C", 0.0, 0.3333, 0.373], ["H", 0.1667, 0.6667, 0.3491], ["H", 0.3333, 0.0, 0.3491], ["H", 0.1667, 0.1667, 0.3491], ["H", 0.3333, 0.5, 0.3491], ["H", 0.5, 0.8333, 0.3491], ["H", 0.5, 0.3333, 0.3491], ["H", 0.6667, 0.6667, 0.3491], ["H", 0.8333, 0.0, 0.3491], ["H", 0.6667, 0.1667, 0.3491], ["H", 0.8333, 0.5, 0.3491], ["H", 0.0, 0.8333, 0.3491], ["H", 0.0, 0.3333, 0.3491], ["Si", 0.9959, 0.4893, 0.9978], ["Si", 0.1589, 0.8292, 0.9987], ["Si", 0.9983, 0.0038, 0.0008], ["Si", 0.1712, 0.332, 0.9992], ["Si", 0.3369, 0.6685, 0.9998], ["Si", 0.3302, 0.1609, 0.9999], ["Si", 0.5012, 0.4999, 0.0001], ["Si", 0.6669, 0.8305, 0.0015], ["Si", 0.4991, 0.9989, 0.0007], ["Si", 0.6628, 0.3312, 1.0], ["Si", 0.8344, 0.6668, 0.0004], ["Si", 0.8271, 0.1585, 0.0025], ["C", 0.1642, 0.6623, 0.0116], ["C", 0.3298, 0.9952, 0.0136], ["C", 0.1673, 0.1662, 0.0143], ["C", 0.3338, 0.5004, 0.0135], ["C", 0.5007, 0.8327, 0.0146], ["C", 0.4961, 0.3307, 0.0136], ["C", 0.6666, 0.6638, 0.0146], ["C", 0.8311, 0.996, 0.0156], ["C", 0.6644, 0.1663, 0.0149], ["C", 0.8339, 0.4982, 0.013], ["C", 0.9982, 0.8351, 0.0141], ["C", 0.0004, 0.3276, 0.0134], ["Si", 0.1659, 0.6656, 0.0552], ["Si", 0.3323, 0.999, 0.0559], ["Si", 0.1668, 0.1667, 0.0563], ["Si", 0.3332, 0.4999, 0.056], ["Si", 0.5, 0.8331, 0.0564], ["Si", 0.499, 0.3328, 0.0559], ["Si", 0.6666, 0.6659, 0.0564], ["Si", 0.833, 0.9989, 0.057], ["Si", 0.666, 0.1668, 0.0565], ["Si", 0.8338, 0.4997, 0.0556], ["Si", 0.9998, 0.834, 0.0561], ["Si", 0.0006, 0.3326, 0.0559], ["C", 0.1667, 0.5, 0.0702], ["C", 0.3333, 0.8333, 0.0702], ["C", 0.1667, 1.0, 0.0702], ["C", 0.3333, 0.3333, 0.0702], ["C", 0.5, 0.6667, 0.0702], ["C", 0.5, 0.1667, 0.0702], ["C", 0.6667, 0.5, 0.0702], ["C", 0.8333, 0.8333, 0.0702], ["C", 0.6667, 1.0, 0.0702], ["C", 0.8333, 0.3333, 0.0702], ["C", 0.0, 0.6667, 0.0702], ["C", 0.0, 0.1667, 0.0702], ["Si", 0.1667, 0.5, 0.1125], ["Si", 0.3333, 0.8333, 0.1125], ["Si", 0.1667, 1.0, 0.1125], ["Si", 0.3333, 0.3333, 0.1125], ["Si", 0.5, 0.6667, 0.1125], ["Si", 0.5, 0.1667, 0.1125], ["Si", 0.6667, 0.5, 0.1125], ["Si", 0.8333, 0.8333, 0.1125], ["Si", 0.6667, 1.0, 0.1125], ["Si", 0.8333, 0.3333, 0.1125], ["Si", 0.0, 0.6667, 0.1125], ["Si", 0.0, 0.1667, 0.1125], ["C", 0.1667, 0.6667, 0.1265], ["C", 0.3333, 0.0, 0.1265], ["C", 0.1667, 0.1667, 0.1265], ["C", 0.3333, 0.5, 0.1265], ["C", 0.5, 0.8333, 0.1265], ["C", 0.5, 0.3333, 0.1265], ["C", 0.6667, 0.6667, 0.1265], ["C", 0.8333, 0.0, 0.1265], ["C", 0.6667, 0.1667, 0.1265], ["C", 0.8333, 0.5, 0.1265], ["C", 0.0, 0.8333, 0.1265], ["C", 0.0, 0.3333, 0.1265], ["Si", 0.1667, 0.6667, 0.1687], ["Si", 0.3333, 0.0, 0.1687], ["Si", 0.1667, 0.1667, 0.1687], ["Si", 0.3333, 0.5, 0.1687], ["Si", 0.5, 0.8333, 0.1687], ["Si", 0.5, 0.3333, 0.1687], ["Si", 0.6667, 0.6667, 0.1687], ["Si", 0.8333, 0.0, 0.1687], ["Si", 0.6667, 0.1667, 0.1687], ["Si", 0.8333, 0.5, 0.1687], ["Si", 0.0, 0.8333, 0.1687], ["Si", 0.0, 0.3333, 0.1687], ["C", 1.0, 0.5, 0.1826], ["C", 0.1667, 0.8333, 0.1826], ["C", 0.0, 0.0, 0.1826], ["C", 0.1667, 0.3333, 0.1826], ["C", 0.3333, 0.6667, 0.1826], ["C", 0.3333, 0.1667, 0.1826], ["C", 0.5, 0.5, 0.1826], ["C", 0.6667, 0.8333, 0.1826], ["C", 0.5, 1.0, 0.1826], ["C", 0.6667, 0.3333, 0.1826], ["C", 0.8333, 0.6667, 0.1826], ["C", 0.8333, 0.1667, 0.1826], ["Si", 1.0, 0.5, 0.2249], ["Si", 0.1667, 0.8333, 0.2249], ["Si", 0.0, 0.0, 0.2249], ["Si", 0.1667, 0.3333, 0.2249], ["Si", 0.3333, 0.6667, 0.2249], ["Si", 0.3333, 0.1667, 0.2249], ["Si", 0.5, 0.5, 0.2249], ["Si", 0.6667, 0.8333, 0.2249], ["Si", 0.5, 1.0, 0.2249], ["Si", 0.6667, 0.3333, 0.2249], ["Si", 0.8333, 0.6667, 0.2249], ["Si", 0.8333, 0.1667, 0.2249], ["C", 0.1667, 0.6667, 0.239], ["C", 0.3333, 0.0, 0.239], ["C", 0.1667, 0.1667, 0.239], ["C", 0.3333, 0.5, 0.239], ["C", 0.5, 0.8333, 0.239], ["C", 0.5, 0.3333, 0.239], ["C", 0.6667, 0.6667, 0.239], ["C", 0.8333, 0.0, 0.239], ["C", 0.6667, 0.1667, 0.239], ["C", 0.8333, 0.5, 0.239], ["C", 0.0, 0.8333, 0.239], ["C", 0.0, 0.3333, 0.239], ["H", 0.1667, 0.6667, 0.2629], ["H", 0.3333, 0.0, 0.2629], ["H", 0.1667, 0.1667, 0.2629], ["H", 0.3333, 0.5, 0.2629], ["H", 0.5, 0.8333, 0.2629], ["H", 0.5, 0.3333, 0.2629], ["H", 0.6667, 0.6667, 0.2629], ["H", 0.8333, 0.0, 0.2629], ["H", 0.6667, 0.1667, 0.2629], ["H", 0.8333, 0.5, 0.2629], ["H", 0.0, 0.8333, 0.2629], ["H", 0.0, 0.3333, 0.2629], ["Ga", 0.1858, 0.6752, 0.9159], ["O", 0.7897, 0.3668, 0.8647], ["O", 0.0188, 0.7626, 0.7485], ["Al", 0.8257, 0.9947, 0.9376], ["O", 0.5243, 0.9079, 0.7003], ["O", 0.3181, 0.6817, 0.6501], ["N", 0.8947, 0.7277, 0.798], ["O", 0.4912, 0.982, 0.6489], ["O", 0.3686, 0.4394, 0.801], ["Ga", 0.4944, 0.0754, 0.7127], ["O", 0.6301, 0.4164, 0.815], ["O", 0.6129, 0.684, 0.8015], ["Ga", 0.0714, 0.4207, 0.8284], ["Ga", 0.4189, 0.646, 0.8017], ["Ga", 0.3186, 0.3476, 0.7112], ["Al", 0.0982, 0.3142, 0.8977], ["O", 0.1408, 0.9879, 0.9208], ["N", 0.8648, 0.019, 0.6964], ["O", 0.9937, 0.0212, 0.765], ["Al", 0.684, 0.6723, 0.9412], ["Al", 0.0457, 0.8935, 0.7793], ["Ga", 0.952, 0.3647, 0.7378], ["Ga", 0.1583, 0.5127, 0.6718], ["O", 0.2274, 0.2607, 0.9073], ["O", 0.4545, 0.199, 0.911], ["O", 0.652, 0.3251, 0.9644], ["Ga", 0.8237, 0.3527, 0.6728], ["O", 0.6947, 0.0575, 0.8632], ["O", 0.1792, 0.8461, 0.6472], ["O", 0.8342, 0.68, 0.9638], ["N", 0.3454, 0.8545, 0.9167], ["N", 0.5338, 0.0435, 0.7535], ["N", 0.9939, 0.5083, 0.6504], ["Al", 0.4906, 0.8569, 0.9404], ["O", 0.8583, 0.6561, 0.8569], ["O", 0.1428, 0.3383, 0.6497], ["N", 0.6912, 0.8345, 0.6515], ["Ga", 0.2328, 0.0181, 0.8284], ["O", 0.0091, 0.3139, 0.8634], ["Al", 0.873, 0.0223, 0.7378], ["O", 0.6955, 0.7783, 0.8636], ["N", 0.9297, 0.1845, 0.915], ["O", 0.0299, 0.0103, 0.6478], ["O", 0.4965, 0.9912, 0.9646], ["O", 0.8419, 0.8368, 0.9233], ["O", 0.7923, 0.9687, 0.8139], ["O", 0.9831, 0.3434, 0.6971], ["Al", 0.3287, 0.784, 0.8402], ["N", 0.4553, 0.8776, 0.8091], ["Ga", 0.7761, 0.7731, 0.8261], ["Al", 0.5036, 0.3351, 0.6635], ["O", 0.0226, 0.8409, 0.691], ["Al", 0.8581, 0.6046, 0.7648], ["N", 0.305, 0.9778, 0.6983], ["Ga", 0.3234, 0.0079, 0.9299], ["N", 0.3604, 0.1921, 0.8432], ["O", 0.696, 0.5759, 0.7452], ["O", 0.4448, 0.7762, 0.8678], ["Ga", 0.685, 0.978, 0.6736], ["O", 0.1996, 0.3327, 0.9619], ["O", 0.0592, 0.2692, 0.8034], ["O", 0.2818, 0.5041, 0.7023], ["Ga", 0.0165, 0.1903, 0.6786], ["Ga", 0.8426, 0.5393, 0.8892], ["O", 0.5118, 0.5197, 0.9631], ["O", 0.0083, 0.6663, 0.9117], ["Al", 0.6904, 0.4282, 0.7199], ["O", 0.998, 0.0327, 0.9638], ["O", 0.9842, 0.4536, 0.9617], ["Ga", 0.9909, 0.6828, 0.8286], ["Al", 0.4578, 0.378, 0.8263], ["Ga", 0.864, 0.8601, 0.6711], ["Al", 0.8196, 0.2262, 0.883], ["Al", 0.1581, 0.818, 0.7208], ["O", 0.0534, 0.991, 0.8183], ["N", 0.22, 0.5153, 0.9062], ["O", 0.7188, 0.2047, 0.8083], ["O", 0.1315, 0.822, 0.9629], ["O", 0.5047, 0.3685, 0.7023], ["N", 0.4439, 0.4615, 0.8637], ["Ga", 0.2127, 0.3507, 0.7761], ["Al", 0.3712, 0.9208, 0.7767], ["O", 0.3463, 0.1698, 0.6486], ["O", 0.8177, 0.1715, 0.6504], ["O", 0.6732, 0.8308, 0.9646], ["O", 0.8537, 0.1705, 0.7512], ["O", 0.4928, 0.4775, 0.6479], ["Ga", 0.6477, 0.0144, 0.8224], ["Al", 0.166, 0.1491, 0.9416], ["O", 0.763, 0.2951, 0.9159], ["O", 0.837, 0.5216, 0.6946], ["O", 0.7154, 0.8589, 0.7463], ["O", 0.363, 0.6784, 0.9625], ["Al", 0.6249, 0.8839, 0.881], ["N", 0.8087, 0.4103, 0.7525], ["Ga", 0.2775, 0.6108, 0.736], ["O", 0.3101, 0.1446, 0.9631], ["Al", 0.9827, 0.6629, 0.6723], ["O", 0.18, 0.179, 0.6918], ["O", 0.8587, 0.6897, 0.6479], ["O", 0.6527, 0.9436, 0.9179], ["Al", 0.9698, 0.0794, 0.8024], ["O", 0.5278, 0.6551, 0.9166], ["O", 0.6582, 0.335, 0.6474], ["Al", 0.8806, 0.2871, 0.9424], ["Ga", 0.6113, 0.5966, 0.884], ["Ga", 0.547, 0.8707, 0.7414], ["O", 0.1304, 0.459, 0.7572], ["Ga", 0.7059, 0.2101, 0.767], ["Al", 0.9949, 0.8111, 0.9352], ["O", 0.279, 0.2824, 0.7484], ["N", 0.2576, 0.5871, 0.8315], ["O", 0.9492, 0.4934, 0.8168], ["O", 0.1571, 0.6852, 0.6943], ["Al", 0.6259, 0.6785, 0.7618], ["Al", 0.6229, 0.3324, 0.9267], ["Al", 0.1872, 0.0247, 0.6743], ["Ga", 0.3419, 0.5662, 0.8698], ["Al", 0.7558, 0.372, 0.8266], ["O", 0.1829, 0.8216, 0.8407], ["Al", 0.3301, 0.8473, 0.6702], ["Ga", 0.3523, 0.5191, 0.9392], ["N", 0.6853, 0.5195, 0.9122], ["Ga", 0.3682, 0.2611, 0.8817], ["O", 0.6624, 0.2465, 0.7024], ["O", 0.8115, 0.1356, 0.9662], ["O", 0.2382, 0.9645, 0.7865], ["O", 0.2777, 0.7866, 0.7468], ["N", 0.4484, 0.6727, 0.7572]]}, "definitions": "The barrier for holes is the channel's valence edge less the insulator's, and that for electrons is the insulator's conduction edge less the channel's. By our own rule, the glass's valence edge passes over one filled level for every 20 anions, which in oxides usually puts it 0.2 to 0.7 eV under the highest, and with nitrogen can put it further. Its conduction edge passes over up to as many empty levels that are spread over fewer than ten atoms.", "run_times": ["r²SCAN and HSE06 on the channel's crystal (8 atoms): 8 s on 16 vCPUs (Intel Xeon).", "melt, quench and vibrations of the glass with PET-MAD, 6 runs (128 atoms): 2,276 to 3,330 s each on 4 vCPUs (AMD EPYC).", "r²SCAN relaxation of the glass in the DFT code, 6 runs (128 atoms): 139 to 602 s each on 16 vCPUs (AMD EPYC, Intel Xeon).", "levels of the glass in the DFT code, once with HSE06 and twice with dielectric-dependent PBE0, 6 runs (128 atoms): 248 to 465 s each on 16 vCPUs (AMD EPYC, Intel Xeon).", "melt and quench of the insulator on the channel with PET-MAD, 10 runs (297 atoms): 1,464 to 3,398 s each on 16 vCPUs (AMD EPYC).", "r²SCAN relaxation of the stack in the DFT code, 10 runs (393 atoms): 139 to 322 s each on 16 vCPUs (AMD EPYC, Intel Xeon)."]}